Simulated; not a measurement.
{"formula": "Ce3MgAlS7", "space_group": "P6_3", "property": "band gap", "method": {"name": "HSE06, without phonons or spin–orbit coupling", "program": "dft", "known_error": "We have no test on such magnets, and in our tests on 44 magnetic insulators of 3d metals HSE06 missed the measured gap by 0.7 eV on average."}, "notes": ["The least direct gap is taken within one spin.", "The remaining notes are on the crystal's structure and ground state.", "r²SCAN leaves the 4f electron of trivalent Ce at the Fermi level, which can make an insulator a metal. A partly filled 4f shell has several states in r²SCAN, and a calculation can end in one that is up to 0.1 eV per atom above the lowest.", "r²SCAN can choose the wrong magnetic order, or give one to a crystal that really has none."], "caution": "The crystal's structure or ground state is in some doubt; see the notes after the results.", "values": {"band_gap_eV": 3.18, "gap_type": "indirect", "valence_top_at": "Γ", "conduction_bottom_at": "K", "least_direct_gap_eV": 3.44, "least_direct_gap_at": "K"}, "structure": {"cell": {"a": 10.133, "c": 6.116}, "sites": [["Ce", "6c", 0.1421, 0.3767, 0], ["Mg", "2a", 0, 0, 0.2965], ["Al", "2b", "1/3", "2/3", 0.42], ["S", "2b", "1/3", "2/3", 0.7839], ["S", "6c", 0.0918, 0.2361, 0.5537], ["S", "6c", 0.1008, 0.5809, 0.2723]], "relaxed_in": "r²SCAN", "starting_structure": "a calculated one from the Materials Project"}, "ground_state": {"method": "r²SCAN", "program": "dft", "energy_above_hull_meV_per_atom": 0, "band_gap_eV": 0.9, "magnetic_order": "ferromagnetic", "kind_of_order_is_decided_in_this_method": false}, "notes_on_the_results": {"notes": ["Both edges belong to the majority spin.", "The remaining notes are on the crystal's structure and ground state.", "The magnetic order is undecided, since the runs disagree on how the lowest states rank."]}, "run_times": {"this_property": ["HSE06 single point with band energies (24 atoms, 16 k-points, bands at 2 k-points, spin-polarised): 13 min on 16 vCPUs (AMD EPYC)."]}}